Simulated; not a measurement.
{"formula": "Cs2LiTlBr6", "space_group": "Fm-3m", "property": "electric field gradients and quadrupole couplings", "method": {"name": "r²SCAN+rVV10", "program": "dft", "known_error": "In our tests on 74 crystals, 83 quadrupole couplings of various elements lay typically 10% from the measured ones, and within 25% four times in five, though small ones can be far off."}, "notes": ["The gradients are for atoms at rest. Vzz is the tensor's principal value of largest size. A coupling is the size of eQVzz/h, for the isotope's tabulated quadrupole moment Q (Stone, IAEA, INDC(NDS)-0833, 2021).", "Spin–orbit coupling is left out, which can move the gradients at and beside Tl. In our tests it moved some heavy elements' by next to nothing, and Bi's in Bi₂Se₃ by over half."], "caution": "The crystal's structure or ground state is in some doubt; see the notes after the results.", "structure": {"cell": {"a": 10.913}, "sites": [["Cs", "8c", 0.25, 0.25, 0.25], ["Li", "4a", 0, 0, 0], ["Tl", "4b", 0.5, 0.5, 0.5], ["Br", "24e", 0.2483, 0, 0]], "relaxed_in": "r²SCAN+rVV10", "starting_structure": "a calculated one from the Materials Project"}, "values": {"sites": {"Cs": {"Vzz_1e21_V_per_m2": 0.0}, "Li": {"Vzz_1e21_V_per_m2": 0.0}, "Tl": {"Vzz_1e21_V_per_m2": 0.0}, "Br": {"Vzz_1e21_V_per_m2": 31.1, "asymmetry": 0.0, "Vzz_axis": "along ⟨100⟩ (along its bonds to Li and Tl)", "isotope": "79Br", "quadrupole_coupling_size_MHz": 232, "highest_NQR_line_MHz": 116}}}, "ground_state": {"method": "r²SCAN+rVV10", "program": "dft", "energy_above_hull_meV_per_atom": 5, "magnetic_order": "none"}, "notes_on_the_results": {"notes": ["Among the atoms of Br, Vzz lies along 3 different directions.", "By Löwdin's projections, Br's p orbital along the axis of Vzz holds 1.64 electrons, and the two across it 1.88 each on average. These counts move charge from anions to cations, so they compare only between sites with like neighbours, and to about 0.03 electron. In our tests such counts followed large changes of a gradient, but not always those of about 10%.", "The remaining notes are on the crystal's structure and ground state.", "At its size, the gap in r²SCAN+rVV10 is typically 20 to 40% too narrow, by our tests, and can be under half the real one."]}, "run_times": {"this_property": ["r²SCAN+rVV10 single point with electric field gradients (10 atoms, 5×5×5 k-mesh): 13 s on 4 vCPUs (Intel Xeon).", "r²SCAN+rVV10 single point (10 atoms, 5×5×5 k-mesh): 15 s on 4 vCPUs (Intel Xeon).", "Together these used 1.9 vCPU-minutes."]}}